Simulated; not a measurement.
{"step": "HCOOH* → HCO* + OH*", "covered_by": "acac*, 2 in the cell, or 1.3 a nm²", "abbreviations": {"acac": "acetylacetonate, C5H7O2"}, "face": "Rh(111)", "about": "Part of a network of reactions for the thermal atomic layer deposition of Rh on itself. The slab was cut from the crystal at rev-vdW-DF2's lattice (a = 3.811 Å), and is 6.6 Å thick, with its lowest 50% of atoms held. In rev-vdW-DF2's tests of this slab with Cl, CO and an adatom, a finer k-mesh than the energies' moved an energy of adsorption by up to 0.01 eV (0.6%), a wider cell (where the site was the same) by 0.04 eV (2.1%), and more held layers by 0.06 eV (3.0%), where the percentages are of those energies' mean size. The clean slab has no moment in rev-vdW-DF2, but r²SCAN+rVV10 has a magnetic state that is 3 meV an atom lower, which isn't used.", "method": "Plane-wave PAW DFT in our DFT code. rev-vdW-DF2 made the structures and vibrations, from starts that learned potentials proposed, and r²SCAN+rVV10, optB88-vdW and RPBE are single points on those structures. optB88-vdW is close kin to rev-vdW-DF2, so their agreement shows little. RPBE has no dispersion, so it binds large fragments too weakly, to the slab and to each other. A star marks what is adsorbed. Energies are electronic, with no zero-point energy unless they say so. PET-MAD ran with D3 dispersion. The slab is Rh100, with its lowest 50 atoms held, in a cell of 1.57 nm² by 25 Å, with a dipole correction. Its k-mesh is 2×2 shifted for structures and 3×3 for energies, which are extrapolated from a Gaussian smearing of 0.2 eV. Each energy had a search for lower electronic states. rev-vdW-DF2's also tested for a magnet, and the other methods have spin only where it found one. In a bond or a structure the slab's atoms are marked (s) and the layer's (l), and z is from the slab's highest atom under the layer alone. Atoms count as bonded within 1.22 times the sum of their covalent radii plus 0.1 Å, and hollows of different stacking aren't told apart. Wavenumbers are with the slab held still, so by the reduced mass the stretch of a bond to one of its atoms is too low, by up to about half where that atom is much the lighter. The layer is held still too, so the stretch of a heavy atom's bond to one of its light atoms can be several times too low. The layer's copies are spectators, and whatever the equation names is added to them. Every structure has that same count, which stay whole on the slab but are arranged anew, and its energy is taken against the layer alone, as its own search arranged it, which needn't be the lowest way. What is added can squeeze the spectators into the rest of a small cell, which can cost more than on a wide face at this coverage. Only a metal atom that is added, bare or in a complex, may bond to spectators, and not if one of its ligands is their like. Any other bond to one counts as another species, and so as another step. Whether such a layer would form, or last at a process's temperature, isn't tested here. Each reactant and product is at its lowest found, in a cell of its own with the whole layer.", "the_layer_alone_in_rev-vdW-DF2": {"copies_by_their_bonds": {"C to 1 Rh (×3); O to 1 Rh; O to 2 Rh": 2}}, "search": "The learned potential PET-MAD began 18 scans and 40 guesses with the bonds half made, tried tops in 64 further arrangements of the spectators, and refined the lowest. DFT tried 3 of its lowest paths, and a lower one may exist. Moves between sites, of the spectators too, are taken to be faster than the step.", "known_errors": ["Against 15 barriers of small molecules on Ru, Rh, Ir and NiAl, derived from measurements (three are those of functionals that match molecular beams, one of them RPBE), the mean absolute error was 0.41 eV (46% of the mean size) in rev-vdW-DF2, 0.50 (55%) in r²SCAN+rVV10, 0.35 (39%) in optB88-vdW and 0.16 (18%) in RPBE. On average rev-vdW-DF2 put the 7 from the gas 0.56 eV (77%) too low, the 5 splittings on the surface 0.29 eV (31%) too low and the 3 recombinations 0.28 eV (22%) too high. In rev-vdW-DF2, 29 differences between them of over 0.2 eV (0.87 on average) were 58% off, and 86% had the right sign. So rev-vdW-DF2 missed our pass mark (0.2 eV and 25%, with differences under 50% off and 85% right in sign). RPBE met it. Trends between faces are barely tested. No measured case had a halogen, a precursor or a large ligand, or was on Mo or a silicide.", "That check is of clean faces. Among spectators only two values were checked, water's binding among O on Ru and CO's barrier to burning among O on Rh (with 0.44 of a layer, against the measured 0.5), and the mean absolute error was 0.18 eV (20% of the mean size) in rev-vdW-DF2, 0.33 (37%) in r²SCAN+rVV10, 0.18 (21%) in optB88-vdW and 0.27 (30%) in RPBE. These are too few for a pass.", "A lower arrangement may exist. A fragment that is no step's reactant has seldom had such a start.", "Of 161 random states and tops on covered faces, a search twice as long from another seed found one lower by over 0.1 eV for 29 (18%), by 1.12 eV at most, and only a higher one for 25. It found one for 1 of the 2 that had none.", "In 14 random cases with no spin in the narrower cells, VASP's r²SCAN+rVV10 gave the saddles' heights over their two ends within 0.008 eV of this program's on average (1.0% of their mean size), and 0.04 eV at worst."], "outcome": "The top is a saddle that was converged on DFT's forces, with a negative curvature along its mode. DFT relaxations from its two sides gave the structures before and after it. Those could stop at 0.05 eV/Å, so either may be a shelf and no true minimum.", "top_above_the_reactants_eV": {"covered": {"rev-vdW-DF2": 0.59, "r²SCAN+rVV10": 0.55, "optB88-vdW": 0.57, "RPBE": 0.71, "range": "0.16 eV, 26% of their mean size (0.04 eV without RPBE)"}}, "top_above_the_free_molecule_eV": {"covered": {"rev-vdW-DF2": -0.24, "r²SCAN+rVV10": -0.5, "optB88-vdW": -0.32, "RPBE": 0.76, "range": "1.26 eV, 277% of their mean size (0.26 eV without RPBE)", "signs": "differ, but only by RPBE's"}, "clean": {"rev-vdW-DF2": -0.22, "r²SCAN+rVV10": -0.48, "optB88-vdW": -0.27, "RPBE": 0.71}}, "top_above_the_products_eV": {"covered": {"rev-vdW-DF2": 0.71, "r²SCAN+rVV10": 0.77, "optB88-vdW": 0.65, "RPBE": 0.54, "range": "0.23 eV, 34% of their mean size (0.12 eV without RPBE)"}, "clean": {"rev-vdW-DF2": 0.56, "r²SCAN+rVV10": 0.67, "optB88-vdW": 0.5, "RPBE": 0.4}}, "reaction_energy_eV": {"covered": {"rev-vdW-DF2": -0.12, "r²SCAN+rVV10": -0.22, "optB88-vdW": -0.07, "RPBE": 0.16, "range": "0.38 eV, 267% of their mean size (0.15 eV without RPBE)", "signs": "differ, but only by RPBE's"}}, "rise_of_the_top_from_the_clean_face_eV": {"rev-vdW-DF2": -0.02, "r²SCAN+rVV10": -0.02, "optB88-vdW": -0.05, "RPBE": 0.05, "range": "0.10 eV, of values near zero (0.03 eV without RPBE)", "signs": "differ, but only by RPBE's"}, "rates": {"about": "By transition-state theory, at kT/h over the highest in free energy of the top and the two sides, with no tunnelling, diffusion or count of equivalent paths. Where two fragments meet, a constant is per site, and is to be multiplied by both coverages. The adsorbate's atoms vibrate harmonically on a rigid slab, with imaginary modes and those under 50 cm⁻¹ raised to that, which understates the entropy of what is loosely bound. They leave out the layer's own vibrations and the entropy of its arrangements.", "°C": [200, 300, 400], "forward": {"rev-vdW-DF2_zero_point_change_to_the_top_eV": -0.05, "rev-vdW-DF2_prefactor_over_the_top_at_300_°C_per_s": "1.1e+12", "log10_rate_constant_per_s": {"rev-vdW-DF2": [6.3, 7.3, 8.1], "r²SCAN+rVV10": [6.7, 7.7, 8.4], "optB88-vdW": [6.4, 7.5, 8.2], "RPBE": [5.0, 6.3, 7.2], "range": [1.7, 1.4, 1.2], "range_without_RPBE": [0.4, 0.4, 0.3]}}, "backward": {"rev-vdW-DF2_zero_point_change_to_the_top_eV": 0.0, "rev-vdW-DF2_prefactor_over_the_top_at_300_°C_per_s": "9.6e+12", "log10_rate_constant_per_s": {"rev-vdW-DF2": [5.5, 6.8, 7.7], "r²SCAN+rVV10": [4.8, 6.3, 7.3], "optB88-vdW": [6.1, 7.3, 8.2], "RPBE": [7.2, 8.2, 9.0], "range": [2.4, 1.9, 1.7], "range_without_RPBE": [1.3, 1.0, 0.9]}}, "from_the_gas": {"about": "Of an ideal gas that is trapped at every collision, and then either leaves or takes this step, on 15 sites a nm². It assumes a free way to where the path begins, which may be a ready hole in the layer, so the real chance may be orders of magnitude lower.", "collisions_per_site_and_s_at_10_Pa": [12000.0, 11000.0, 10000.0], "log10_chance_per_collision_if_the_way_in_is_free": {"rev-vdW-DF2": [-1.9, -2.2, -2.5], "r²SCAN+rVV10": [0.0, -0.3, -0.6], "optB88-vdW": [-1.0, -1.6, -1.9], "RPBE": [-12.5, -11.0, -10.0], "range": [12.5, 10.7, 9.4], "range_without_RPBE": [1.9, 1.9, 1.9]}}}, "in_rev-vdW-DF2": {"apart": {"HCOOH*": "O to 1 Rh", "HCO*": "C to 2 Rh; O to 1 Rh", "OH*": "O to 2 Rh"}, "along_the_path": {"before": {"eV_against_the_top_on_the_structures_mesh": -0.23, "parting_C2–O4_Å": 1.49, "bonded": "O to 1 Rh (×2); C to 1 Rh"}, "top": {"eV_against_the_top_on_the_structures_mesh": 0.0, "parting_C2–O4_Å": 2.02, "bonded": "O to 1 Rh (×2); C to 1 Rh"}, "after": {"eV_against_the_top_on_the_structures_mesh": -0.33, "parting_C2–O4_Å": 3.63, "bonded": "O to 1 Rh; C to 1 Rh; O to 2 Rh"}}, "at_the_top": {"bonds_to_the_slab_Å": {"O1–Rh(s)": [2.15], "C2–Rh(s)": [1.99], "O4–Rh(s)": [2.05]}, "own_bonds_Å": {"O1–C2": 1.26, "C2–H3": 1.11, "O4–H5": 0.98}, "bader_charge_e": -0.58, "bader_charges_e": {"O1": -1.06, "C2": 0.79, "H3": 0.1, "O4": -0.93, "H5": 0.53}, "work_function_eV": {"the_layer_alone": 4.63, "with_it": 4.59}, "wavenumbers_cm-1": "248i 111 148 198 328 369 412 530 632 759 859 1121 1343 2911 3591", "to_the_nearest_spectators_Å": ["H5–H(l) 2.46", "C2–O(l) 3.40"], "structure_Å": "O1 0.00 0.00 1.91; C2 -0.28 -1.22 1.76; H3 -0.65 -1.83 2.61; O4 1.55 -2.06 1.88; H5 2.01 -1.31 2.29; Rh(s) 0.50 0.50 -0.12; Rh(s) -0.81 -1.82 -0.07; Rh(s) 1.88 -1.91 -0.14; H(l) 4.45 -1.58 2.50; O(l) -0.98 -4.54 1.54"}}, "notes": ["Some of the clean face's values are from a cell of another width."], "doubts": ["The barrier to getting through the layer from the gas has no estimate here, and may be what limits this step.", "Some of these results are doubtful; see the notes after them."], "notes_on_the_results": {"doubts": ["In rev-vdW-DF2 1 of 3 starts of HCO* on the clean face didn't stay as they were. The lowest of those became CO* + H*, 1.05 eV below the given state, which may be short-lived."]}, "run_times": ["a search for a fragment's layers with the learned potential PET-MAD (226 atoms): 5,466 s on 16 vCPUs (AMD EPYC).", "anneals by molecular dynamics, and relaxations with a learned potential, and not DFT (128 atoms): 128 s on one shared H100.", "relaxations with a learned potential, and not DFT (128 atoms): 2 s on one shared H100.", "rev-vdW-DF2 relaxation of a slab in our DFT code, 4 runs (128 atoms): 183 to 239 s each on 16 vCPUs (AMD EPYC).", "rev-vdW-DF2 single point on a slab in our DFT code, with a search for lower electronic states, 4 runs (128 to 133 atoms): 55 to 2,277 s each on 16 vCPUs (AMD EPYC, Intel Xeon).", "a search for a fragment's poses with the learned potential PET-MAD (105 atoms): 525 s on 16 vCPUs (AMD EPYC).", "a search for a step's saddles with the learned potential PET-MAD, 2 runs (105 to 133 atoms): 1,330 to 1,966 s each on 16 vCPUs (AMD EPYC, Intel Xeon).", "a search for a fragment's poses among spectators with the learned potential PET-MAD (133 atoms): 1,250 s on 16 vCPUs (Intel Xeon).", "rev-vdW-DF2 search for a saddle and its ends in our DFT code, with the learned potential PET-MAD choosing the steps (133 atoms): 2,198 s on 16 vCPUs (Intel Xeon).", "r²SCAN+rVV10 single point on a slab in our DFT code, with a search for lower electronic states, 2 runs (128 to 133 atoms): 434 to 939 s each on 16 vCPUs (AMD EPYC, Intel Xeon).", "optB88-vdW single point on a slab in our DFT code, with a search for lower electronic states, 2 runs (128 to 133 atoms): 114 to 331 s each on 16 vCPUs (AMD EPYC, Intel Xeon).", "RPBE single point on a slab in our DFT code, with a search for lower electronic states, 2 runs (128 to 133 atoms): 72 to 96 s each on 16 vCPUs (AMD EPYC).", "rev-vdW-DF2 force constants of an adsorbate by finite differences in our DFT code (133 atoms): 2,929 s on 16 vCPUs (Intel Xeon)."]}